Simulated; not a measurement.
{"material": "amorphous SiO₂/largely crystalline HfO₂ with an oxide layer of 75% In and 25% Ge", "family": "dipole layers between amorphous silica and largely crystalline hafnia", "design": {"dopant": "Ge", "codopant": "In", "share": 75}, "added_cations_1e14_per_cm2": {"Ge": 1.81, "In": 5.44}, "method": "Learned potentials made this structure. NEP89 quenched the two films, and PET-MAD relaxed them, and then, with every mass set to 25 u, melted the middle of the stack at 5000 K, held it at 3200 K for 4.5 ps, cooled it to 1400 K in 9 ps and then to 100 K, and relaxed it. r²SCAN at 500 eV (PAW, Γ point, dipole correction) then relaxed it for up to 12 steps, towards 0.12 eV/Å. Atoms tagged 0 stayed where the potentials put them, and those tagged 2 moved as one body. The undoped stacks' and crystalline oxides' values were calculated beforehand in the DFT code, with the same PAW files. A threshold shift is the vacuum step of a blank, which is the same stack with a layer of HfO₂, less this stack's.", "check_against_measurements": "This method missed its check: for six elements, differences between mean shifts were 0.32 V off, where 0.25 was allowed and predicting no change gives 0.44. That supports a large change's direction, and not its size. The other quantities are unchecked. No measured shift was compared for Ge. No measured shift was compared for In.", "limits": "There is no silicon channel, gate metal or fixed charge, and the layer was put at the interface by hand. The potentials have no explicit long-range electrostatics. PET-MAD's energies favour large dipoles more than r²SCAN's do, so it probably exaggerates differences between layers. The slab's free faces can set its gap. The melt's height is fixed by an assumed volume for each oxide, which the added thickness mostly repeats.", "note": "This is one small glass. Its step scatters from glass to glass by 0.6 to 1.2 V, depending on the layer, so only the mean of many is a prediction. A state's shares are as the DFT code divides it among the atoms, and another division would give other shares.", "zero_of_the_shifts": "The blank only adds HfO₂ to HfO₂, which should shift nothing, yet its vacuum step lies 0.26 ± 0.05 V from that of the stack with no layer, for an unknown cause. So the zero of these shifts is unsure by about that much, and those from the blank were mostly more negative than the measured ones. This layer's mean shift is negative from the blank and positive from the stack with no layer, so the calculation doesn't show which way it moves a threshold.", "threshold_shift_of_all_cells_V": {"mean": -0.143, "standard_error": 0.076, "cells": 127, "mean_from_the_stack_with_no_layer": 0.118}, "r2SCAN": {"vacuum_step_hafnia_less_silica_eV": -0.785, "slab_gap_eV": 2.447, "highest_filled_state_shares": {"O": 0.94, "Si": 0.0, "Hf": 0.06, "In": 0.0, "Ge": 0.0}, "lowest_empty_state_shares": {"O": 0.56, "Si": 0.02, "Hf": 0.05, "In": 0.34, "Ge": 0.03}, "threshold_shift_V": -0.905, "largest_force_left_eV_per_angstrom": 0.086, "dopants": {"Ge": {"effective_coordination_number": 3.97, "oxygen_bond_angstrom": 1.76, "share_of_its_oxygens_on_Si": 0.25, "share_of_its_oxygens_on_Hf": 0.62}, "In": {"effective_coordination_number": 4.66, "oxygen_bond_angstrom": 2.117, "share_of_its_oxygens_on_Si": 0.41, "share_of_its_oxygens_on_Hf": 0.55}}, "Si_O_Si_bridges": 43, "oxygens_on_one_Si": 10, "O_O_bonds": 0}, "structure_from_the_learned_potentials": {"cell_angstrom": [10.5, 10.5, 29.0], "elements": "O O O O O O O O O Si O O Si Si O Si Si Si O O O O O O O Si O O O O O Si O O O O O O O O O O Si Si Si O Si O O O Si O O O Si Si O O Si Si Si O Si O Si Si O O Si O Si Si O Hf O O O O O O O Hf Hf O O O Hf Hf O Hf O O O Hf Hf O Hf O O O Hf O O O O O O Hf O O O O Hf O O Hf O Hf Hf O O O O Hf O Hf O O O O O Hf O Hf Hf O Hf Hf O Hf O Hf O O O In O O O In In O O O O In Ge O In O Ge O O In O", "tags": "100100010010101110101101110110001101111000110010000000101110111110110000222121121221112121122211111112121211212221111122122112111222221221222122111111111111111111111", "positions_angstrom": [[1.686, 1.426, 10.474], [7.977, 2.748, 6.873], [0.426, 9.484, 7.456], [1.443, 2.09, 12.979], [2.584, 2.646, 5.746], [4.185, 0.449, 6.207], [9.515, 9.741, 5.269], [1.687, 5.658, 9.947], [2.039, 4.202, 7.772], [7.746, 1.691, 8.069], [2.303, 9.555, 9.662], [6.371, 1.012, 7.612], [2.589, 0.667, 9.375], [0.568, 9.525, 5.829], [6.508, 5.171, 13.342], [5.274, 4.972, 9.698], [1.403, 6.501, 11.286], [9.56, 9.828, 8.243], [6.697, 9.96, 10.192], [1.297, 8.131, 5.332], [8.433, 6.462, 10.023], [4.224, 0.765, 9.561], [8.597, 4.931, 5.632], [8.36, 8.335, 12.004], [7.357, 2.155, 9.584], [2.466, 5.543, 13.828], [0.085, 3.268, 6.244], [0.041, 7.286, 11.232], [5.453, 6.018, 10.991], [8.351, 9.051, 7.488], [9.152, 0.88, 8.073], [5.559, 10.349, 6.865], [1.372, 5.639, 12.663], [9.526, 9.068, 9.678], [2.138, 6.81, 7.508], [2.142, 4.342, 14.804], [10.428, 0.042, 12.06], [7.896, 2.38, 16.702], [3.939, 5.428, 13.182], [9.245, 4.48, 8.216], [2.243, 1.184, 7.898], [7.773, 6.522, 7.583], [9.147, 7.823, 10.653], [2.897, 9.081, 11.104], [9.147, 3.828, 6.707], [1.614, 5.299, 5.449], [6.401, 2.563, 10.827], [8.038, 7.598, 5.246], [1.598, 0.23, 5.496], [6.657, 4.666, 8.843], [1.607, 3.85, 6.254], [4.051, 5.562, 8.766], [10.165, 6.702, 6.612], [6.602, 9.758, 5.725], [7.297, 3.754, 13.337], [1.216, 6.734, 6.172], [5.689, 1.474, 11.826], [5.438, 7.524, 13.278], [5.224, 9.96, 9.589], [2.69, 1.112, 6.329], [5.343, 6.009, 12.618], [2.595, 7.566, 11.521], [5.882, 1.176, 13.439], [4.526, 9.011, 10.818], [1.324, 0.853, 11.999], [8.066, 5.465, 8.763], [5.119, 3.508, 10.392], [7.48, 3.371, 11.776], [8.619, 6.443, 6.21], [5.19, 9.317, 8.097], [2.451, 5.576, 8.52], [8.099, 9.102, 5.876], [5.646, 3.932, 21.936], [4.177, 7.433, 23.324], [2.881, 2.186, 23.699], [1.672, 5.57, 19.981], [5.323, 9.182, 23.749], [4.222, 9.172, 19.875], [2.327, 4.15, 17.836], [8.176, 3.934, 21.746], [7.02, 5.83, 20.057], [6.763, 5.682, 22.227], [1.512, 2.186, 22.224], [1.952, 2.144, 20.113], [9.872, 3.376, 18.951], [9.635, 1.101, 14.826], [1.514, 9.184, 22.222], [0.41, 4.824, 18.199], [0.074, 2.182, 23.75], [3.307, 0.585, 19.642], [4.314, 5.512, 19.534], [2.882, 9.187, 23.696], [2.88, 5.689, 23.698], [4.176, 0.432, 23.326], [8.177, 4.014, 19.686], [10.194, 0.547, 17.794], [3.089, 3.848, 19.705], [4.87, 5.522, 16.291], [4.457, 2.403, 19.46], [8.628, 9.102, 15.43], [5.759, 9.135, 18.43], [2.926, 7.434, 21.739], [1.644, 9.157, 20.024], [5.321, 5.682, 23.749], [2.494, 0.127, 17.846], [8.131, 5.685, 23.703], [0.171, 6.254, 16.437], [6.257, 1.956, 18.232], [0.396, 3.935, 21.937], [4.844, 0.424, 18.199], [0.397, 7.435, 21.936], [0.075, 9.184, 23.749], [9.427, 7.434, 23.329], [9.584, 8.383, 18.345], [7.175, 2.253, 20.039], [5.834, 5.809, 18.167], [2.493, 1.885, 15.811], [0.836, 9.509, 18.171], [4.175, 3.932, 23.327], [8.177, 0.434, 21.745], [7.163, 0.104, 17.699], [8.133, 2.186, 23.704], [8.178, 7.433, 21.745], [3.943, 0.613, 16.228], [4.636, 0.671, 14.28], [6.764, 2.184, 22.229], [4.993, 2.335, 16.599], [4.619, 7.473, 18.131], [2.001, 7.5, 17.907], [2.926, 0.435, 21.74], [5.648, 0.434, 21.937], [9.429, 0.433, 23.328], [0.398, 0.434, 21.933], [1.512, 5.686, 22.223], [3.167, 7.388, 19.591], [5.323, 2.183, 23.754], [6.764, 9.184, 22.226], [8.774, 0.452, 16.546], [5.65, 7.433, 21.936], [9.426, 3.934, 23.331], [8.132, 9.187, 23.702], [8.336, 7.498, 19.666], [2.924, 3.934, 21.743], [0.074, 5.684, 23.752], [4.868, 9.202, 16.23], [0.776, 2.454, 14.846], [7.962, 5.413, 16.484], [7.122, 7.464, 17.892], [7.019, 10.46, 13.4], [8.828, 7.355, 16.538], [4.706, 7.404, 15.394], [2.505, 10.166, 12.221], [6.957, 8.967, 20.057], [9.398, 5.821, 19.16], [6.634, 3.988, 18.284], [6.4, 9.003, 12.012], [1.474, 7.396, 16.223], [10.334, 3.682, 16.345], [3.57, 3.752, 16.193], [0.944, 9.013, 16.087], [8.615, 3.854, 16.005], [8.64, 3.899, 14.219], [2.587, 6.924, 14.858], [9.146, 9.996, 13.505], [6.434, 2.58, 14.054]]}, "structure_after_r2SCAN": {"cell_angstrom": [10.5, 10.5, 29.0], "elements": "O O O O O O O O O Si O O Si Si O Si Si Si O O O O O O O Si O O O O O Si O O O O O O O O O O Si Si Si O Si O O O Si O O O Si Si O O Si Si Si O Si O Si Si O O Si O Si Si O Hf O O O O O O O Hf Hf O O O Hf Hf O Hf O O O Hf Hf O Hf O O O Hf O O O O O O Hf O O O O Hf O O Hf O Hf Hf O O O O Hf O Hf O O O O O Hf O Hf Hf O Hf Hf O Hf O Hf O O O In O O O In In O O O O In Ge O In O Ge O O In O", "tags": "100100010010101110101101110110001101111000110010000000101110111110110000222121121221112121122211111112121211212221111122122112111222221221222122111111111111111111111", "positions_angstrom": [[1.784, 1.453, 10.414], [7.977, 2.748, 6.873], [0.426, 9.484, 7.456], [1.593, 2.115, 12.872], [2.584, 2.646, 5.746], [4.185, 0.449, 6.207], [9.515, 9.741, 5.269], [1.68, 5.64, 9.936], [2.039, 4.202, 7.772], [7.746, 1.691, 8.069], [2.388, 9.554, 9.62], [6.371, 1.012, 7.612], [2.668, 0.663, 9.344], [0.568, 9.525, 5.829], [6.733, 5.261, 13.275], [5.284, 4.991, 9.68], [1.462, 6.485, 11.286], [9.56, 9.828, 8.243], [6.768, 9.961, 10.152], [1.297, 8.131, 5.332], [8.484, 6.441, 10.015], [4.296, 0.78, 9.528], [8.597, 4.931, 5.632], [8.423, 8.334, 11.975], [7.369, 2.179, 9.553], [2.716, 5.455, 13.725], [0.085, 3.268, 6.244], [0.084, 7.254, 11.284], [5.584, 6.061, 10.909], [8.351, 9.051, 7.488], [9.152, 0.88, 8.073], [5.559, 10.349, 6.865], [1.54, 5.614, 12.651], [9.581, 9.019, 9.652], [2.138, 6.81, 7.508], [2.448, 4.238, 14.691], [10.484, 0.122, 11.894], [8.245, 2.212, 16.514], [4.151, 5.332, 13.006], [9.245, 4.48, 8.216], [2.243, 1.184, 7.898], [7.773, 6.522, 7.583], [9.208, 7.79, 10.644], [2.96, 9.073, 11.068], [9.147, 3.828, 6.707], [1.614, 5.299, 5.449], [6.42, 2.613, 10.776], [8.038, 7.598, 5.246], [1.598, 0.23, 5.496], [6.657, 4.666, 8.843], [1.607, 3.85, 6.254], [4.051, 5.562, 8.766], [10.165, 6.702, 6.612], [6.602, 9.758, 5.725], [7.424, 3.794, 13.239], [1.216, 6.734, 6.172], [5.781, 1.483, 11.755], [5.571, 7.531, 13.208], [5.284, 9.966, 9.583], [2.69, 1.112, 6.329], [5.526, 6.036, 12.533], [2.663, 7.551, 11.446], [6.045, 1.21, 13.353], [4.594, 9.038, 10.821], [1.408, 0.877, 11.913], [8.066, 5.465, 8.763], [5.11, 3.535, 10.382], [7.515, 3.446, 11.667], [8.619, 6.443, 6.21], [5.19, 9.317, 8.097], [2.451, 5.576, 8.52], [8.099, 9.102, 5.876], [6.13, 3.775, 21.732], [4.661, 7.275, 23.12], [3.365, 2.028, 23.495], [2.128, 5.446, 19.791], [5.807, 9.025, 23.545], [4.634, 8.976, 19.659], [2.733, 4.019, 17.638], [8.66, 3.776, 21.542], [7.475, 5.678, 19.851], [7.247, 5.525, 22.023], [1.996, 2.028, 22.02], [2.403, 1.987, 19.908], [10.37, 3.251, 18.819], [9.972, 0.986, 14.728], [1.998, 9.027, 22.018], [0.814, 4.694, 17.953], [0.558, 2.025, 23.546], [3.737, 0.437, 19.471], [4.758, 5.356, 19.313], [3.366, 9.03, 23.492], [3.364, 5.531, 23.494], [4.66, 0.275, 23.122], [8.639, 3.854, 19.495], [10.598, 0.457, 17.677], [3.514, 3.7, 19.5], [5.25, 5.331, 16.109], [4.896, 2.271, 19.293], [8.961, 8.989, 15.26], [6.148, 8.984, 18.241], [3.41, 7.277, 21.535], [2.065, 9.002, 19.834], [5.805, 5.524, 23.545], [2.889, -0.023, 17.687], [8.615, 5.528, 23.499], [0.49, 6.168, 16.166], [6.656, 1.811, 18.074], [0.88, 3.778, 21.733], [5.248, 0.281, 18.053], [0.881, 7.277, 21.732], [0.559, 9.027, 23.545], [9.911, 7.276, 23.125], [9.957, 8.28, 18.105], [7.638, 2.102, 19.839], [6.283, 5.632, 17.949], [2.817, 1.772, 15.704], [1.21, 9.402, 18.028], [4.659, 3.774, 23.123], [8.661, 0.277, 21.541], [7.553, -0.044, 17.559], [8.617, 2.029, 23.5], [8.662, 7.276, 21.541], [4.27, 0.483, 16.114], [4.823, 0.578, 14.128], [7.248, 2.027, 22.025], [5.354, 2.179, 16.457], [5.001, 7.302, 17.854], [2.347, 7.331, 17.712], [3.41, 0.277, 21.536], [6.132, 0.277, 21.733], [9.913, 0.275, 23.124], [0.882, 0.277, 21.729], [1.996, 5.528, 22.019], [3.572, 7.197, 19.367], [5.807, 2.026, 23.55], [7.248, 9.026, 22.022], [9.169, 0.294, 16.439], [6.134, 7.276, 21.732], [9.91, 3.776, 23.127], [8.616, 9.029, 23.498], [8.755, 7.357, 19.462], [3.408, 3.777, 21.539], [0.558, 5.527, 23.548], [5.267, 9.121, 16.071], [1.094, 2.348, 14.788], [8.204, 5.298, 16.27], [7.504, 7.326, 17.702], [7.244, 10.564, 13.309], [9.146, 7.213, 16.316], [5.022, 7.269, 15.388], [2.531, 10.144, 12.178], [7.388, 8.805, 19.855], [9.776, 5.689, 18.82], [7.085, 3.828, 18.097], [6.487, 9.07, 12.015], [1.78, 7.322, 16.044], [10.591, 3.625, 16.172], [3.956, 3.609, 15.977], [1.339, 8.967, 15.926], [8.866, 3.732, 15.82], [8.82, 3.776, 14.039], [2.924, 6.824, 14.736], [9.327, 9.967, 13.384], [6.481, 2.667, 13.944]]}, "run_times": ["melt and quench of 2 cells with the learned potential PET-MAD, 64 runs (165 atoms): 2,403 to 6,592 s each on 4 vCPUs (AMD EPYC, Intel Xeon).", "r²SCAN relaxation, 128 runs (165 atoms): 144 to 1,420 s each on 16 vCPUs (AMD EPYC, Intel Xeon).", "HSE06 single point, 4 runs (165 atoms): 436 to 690 s each on 16 vCPUs (AMD EPYC, Intel Xeon)."]}